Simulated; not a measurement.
{"formula": "Au0.75Fe0.25", "space_group": "Im-3m", "property": "random alloy", "of": {"alloy": "Au1-xFex", "x": 0.25}, "method": {"name": "r²SCAN on a special quasirandom cell of 60 atoms, at 0 K and without the entropy of mixing", "program": "The DFT code, and icet 4.0 for the arrangement", "known_error": "In our tests on eight alloys of two metals, the mixing energy missed the measured or fitted one by 17 meV per atom on average, and by 48 in Cu–Au; but only one of those (Fe–V) had Cr, Fe or Co, and in other tests the formation energies of several compounds of these metals were 100 to 200 meV per atom off."}, "notes": ["The cell's spins were started in the ferromagnetic order that was found for Fe. No other start was tried, so a lower state may exist, and a real alloy's spins may be disordered. The mixing energy is taken from each end member's own lowest state, which for Au has no moments.", "In our tests on metals, r²SCAN made strong magnets' moments 14% too large on average, and gave moments to many that have no magnetic order, which can also shift a mixing energy.", "The distances are means over each shared site's 8 nearest atoms in the structure that is given, and leave out any bond that the cell has formed since.", "r²SCAN puts the magnetic metals Cr, Fe and Co too low in energy beside many of their compounds, so one that has been made can seem unstable, most of all where that element is among its competing phases. In our tests, the formation energies of CoSb, Co₂P, Zr₂Co, HfCo₂, FeGe, FeSi and Cr₃Si lay about 0.1 to 0.2 eV per atom above measured ones, but those of Pt's alloys with Cr or Fe (CrPt₃, FePt, FePt₃ and Fe₃Pt) lay about as far below."], "caution": "Some of these results are doubtful; see the notes after them.", "structure": {"cell": {"a": 3.299}, "sites": [[{"Au": 0.75, "Fe": 0.25}, "2a", 0, 0, 0]], "relaxed_in": "r²SCAN", "starting_structure": "one between the relaxed Au and Fe, both begun in the structure of Au, which is a calculated one from the Materials Cloud three-dimensional crystals database, as copied in the data set Massive Atomic Diversity"}, "values": {"mixing_energy_meV_per_atom": 49.2, "interaction_parameter_eV_per_shared_site": 0.263, "formation_energy_eV_per_atom": 0.064, "net_spin_moment_μB_per_atom": 0.8, "mean_sizes_of_spin_moments_in_atomic_spheres_μB": {"Fe": 3.21}, "density_g_per_cm3": 16.31, "volume_Å3_per_atom": 16.46, "volume_above_vegards_law_percent": 12.1, "mean_lengths_of_the_given_structures_bonds_Å": {"Au–Au": 2.89, "Au–Fe": 2.84, "Fe–Fe": 2.73}}, "ground_state": {"method": "r²SCAN", "program": "dft", "energy_above_hull_meV_per_atom": 64}, "notes_on_the_results": {"notes": ["The cell didn't keep the structure that is given, since it was strained by 20%, so its values are those of a distorted form.", "Among measured and predicted phases the hull is of Au in its lowest form and Fe in its lowest form, and lies 15 meV per atom below the end members in this structure, from which the mixing energy is taken.", "The mixing energy takes the end members on their usual meshes, and would be 50.2 meV per atom with them on the cell's own k-points. In our tests on small cells of metals, the k-points left errors of up to 4 meV per atom in the mixing energy.", "The structure is the supercell's average, in Au's symmetry, and the atoms lie up to 0.33 Å from its sites. A learned potential took the relaxation's first steps, and DFT finished it.", "The formation energy is relative to fcc Au and ferromagnetic bcc Fe.", "Another structure of this formula, one from the Materials Project in space group Fm-3m, lies 41 meV per atom above the crystal."]}, "run_times": {"this_property": ["r²SCAN single point, 3 runs (1 atom): from 2 s (8×8×8 k-mesh, spin-polarised) to 3 s (15×15×15 k-mesh, light settings) on 4 vCPUs (AMD EPYC), summing to 7 s.", "r²SCAN relaxation, 2 runs (1 atom): 6 s (18×18×18 k-mesh, 5 steps) and 13 s (23×23×23 k-mesh, 8 steps) on 4 vCPUs (AMD EPYC).", "r²SCAN single point with band energies (1 atom, 14×14×14 k-mesh, bands at 376 k-points): 3 s on 4 vCPUs (AMD EPYC).", "r²SCAN single point with density of states (1 atom, 20×20×20 k-mesh): 4 s on 4 vCPUs (AMD EPYC).", "r²SCAN+SOC single point with density of states (1 atom, 20×20×20 k-mesh): 5 s on 4 vCPUs (AMD EPYC).", "The learned potential PET-OMat, first guess at the structure, which DFT may not use (1 atom): 9 s on 4 vCPUs (AMD EPYC).", "r²SCAN single point, 17 runs: from 4 s (1 atom, 17×17×17 k-mesh, light settings) to 84 s (1 atom, 6,000 k-points, spin-polarised) on 4 vCPUs (Intel Xeon), summing to 4.1 min.", "r²SCAN single point (60 atoms, 100 k-points, spin-polarised): 23 min on 16 vCPUs (Intel Xeon).", "r²SCAN relaxation, 4 runs (1 atom, spin-polarised): from 6 s (15×15×15 k-mesh, 4 steps) to 21 s (16,384 k-points, 4 steps) on 4 vCPUs (Intel Xeon), summing to 45 s.", "r²SCAN relaxation, 6 runs (spin-polarised): from 7 s (2 atoms, 8,664 k-points, 7 steps) to 20 min (60 atoms, 48 k-points, 5 steps) on 16 vCPUs (Intel Xeon), summing to 21 min.", "r²SCAN single point with band energies (1 atom, 16,384 k-points, bands at 514 k-points, spin-polarised): 14 s on 4 vCPUs (Intel Xeon).", "The learned potential PET-OMat, relaxations of the shaken end members, with the choice of their supercell (60 atoms): 28 s on 4 vCPUs (Intel Xeon).", "icet and the learned potential PET-OMat, search for a special quasirandom structure, and its relaxation to start DFT from (60 atoms): 70 s on 4 vCPUs (Intel Xeon).", "Together these used 12 vCPU-hours.", "Of these, the runs added for a random alloy's supercell (methods run: r²SCAN, a learned potential) used 12 vCPU-hours.", "A calculation may also rest on runs that weren't added for it.", "Its runs, timed or not, include those on its pure end members."]}}